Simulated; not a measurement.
{"fragment": "Co(Me-amd)2", "formula": "CoC8H18N4", "covered_by": "Co*, 9 in the cell, or 6.1 a nm²", "abbreviations": {"Me-amd": "N,N'-dimethylacetamidinate, C4H9N2"}, "face": "CoSi₂(111)", "about": "Part of a network of reactions for the thermal atomic layer deposition of CoSi2 on itself. The slab was cut from the crystal at rev-vdW-DF2's lattice (a = 5.349 Å), and is 10.7 Å thick, with its lowest 50% of atoms held and Si outermost. In rev-vdW-DF2 it had the lowest surface energy of 18 endings of 9 low-index faces that aren't polar, each in its smallest cell, at chemical potentials midway between those of the film's equilibria with its two neighbouring solids. In rev-vdW-DF2's tests of this slab with Cl, CO and an adatom, a finer k-mesh than the energies' moved an energy of adsorption by up to 0.02 eV (1.6%), a wider cell (where the site was the same) by 0.01 eV (1.2%), and more held layers by 0.09 eV (7.5%), where the percentages are of those energies' mean size.", "method": "Plane-wave PAW DFT in our DFT code. rev-vdW-DF2 made the structures and vibrations, from starts that learned potentials proposed, and r²SCAN+rVV10, optB88-vdW and RPBE are single points on those structures. optB88-vdW is close kin to rev-vdW-DF2, so their agreement shows little. RPBE has no dispersion, so it binds large fragments too weakly, to the slab and to each other. A star marks what is adsorbed. Energies are electronic, with no zero-point energy unless they say so. PET-MAD ran with D3 dispersion. The slab is Co48Si96, with its lowest 72 atoms held, in a cell of 1.49 nm² by 30 Å, with a dipole correction. Its k-mesh is 2×2 shifted for structures and 3×3 shifted for energies, which are extrapolated from a Gaussian smearing of 0.2 eV. Each energy had a search for lower electronic states. rev-vdW-DF2's also tested for a magnet, and the other methods have spin only where it found one. But r²SCAN+rVV10, which favours magnets, was tried with spin on this layer in any case. In a bond or a structure the slab's atoms are marked (s) and the layer's (l), and z is from the slab's highest atom under the layer alone. Atoms count as bonded within 1.22 times the sum of their covalent radii plus 0.1 Å, and hollows of different stacking aren't told apart. Wavenumbers are with the slab held still, so by the reduced mass the stretch of a bond to one of its atoms is too low, by up to about half where that atom is much the lighter. The layer is held still too, so the stretch of a heavy atom's bond to one of its light atoms can be several times too low. The layer serves as the surface. Its atoms stay near their places in the lowest arrangement found in which all touch the slab, and none of the slab's moves by over about 1.8 Å. Each energy is taken against that layer alone. Whatever the equation names is added to the whole layer. Whether such a layer would form, or last at a process's temperature, isn't tested here.", "the_layer_alone_in_rev-vdW-DF2": {"copies_by_their_bonds": {"Co to 3 Co and 4 Si": 9}}, "known_errors": ["Against 9 binding energies of H, O and small molecules on Ru, Rh and Ir, derived from measurements, the mean absolute error was 0.33 eV (29% of the mean size) in rev-vdW-DF2, 0.49 (43%) in r²SCAN+rVV10, 0.33 (29%) in optB88-vdW and 0.29 (25%) in RPBE. In rev-vdW-DF2, all of them were too strong. RPBE's error is mostly that of NH₃ and two alkanes, which it binds too weakly or not at all. In rev-vdW-DF2, 7 differences between them of over 0.2 eV (0.61 on average) were 25% off, and 100% had the right sign. So rev-vdW-DF2 missed our pass mark (0.2 eV and 25%, with differences under 50% off and 85% right in sign). Trends between faces are barely tested. No measured case had a halogen, a precursor or a large ligand, or was on Mo or a compound.", "In all 26 whole reactions that were checked against tabulated enthalpies (of metal halides, carbonyls and RuO₄), all four methods put the way from the gaseous precursor to the film too far uphill, by a mean 1.6 to 1.9 eV a molecule (47% to 57% of the mean size). Their spread doesn't show this error, and how it's shared among the steps is unknown.", "That check is of clean faces. Among spectators only two values were checked, water's binding among O on Ru and CO's barrier to burning among O on Rh (with 0.44 of a layer, against the measured 0.5), and the mean absolute error was 0.18 eV (20% of the mean size) in rev-vdW-DF2, 0.33 (37%) in r²SCAN+rVV10, 0.18 (21%) in optB88-vdW and 0.27 (30%) in RPBE. These are too few for a pass.", "A lower arrangement may exist. A fragment that is no step's reactant has seldom had such a start.", "Of 161 random states and tops on covered faces, a search twice as long from another seed found one lower by over 0.1 eV for 29 (18%), by 1.12 eV at most, and only a higher one for 25. It found one for 1 of the 2 that had none.", "In 14 random cases with no spin in the narrower cells, VASP's r²SCAN+rVV10 gave the saddles' heights over their two ends within 0.008 eV of this program's on average (1.0% of their mean size), and 0.04 eV at worst."], "search": "The learned potential PET-MAD relaxed 112 starts, and then 96 changes to the lowest. The starts brought the free molecule down onto the layer, and as that could bond its centre to the surface, 72 more were docked. Another learned potential relaxed the lowest again, with more starts. DFT relaxed 4 of the proposed structures.", "reaction": "Co(Me-amd)2(g) → Co(Me-amd)2*", "its_energy_eV": {"covered": {"rev-vdW-DF2": -4.16, "r²SCAN+rVV10": -4.05, "optB88-vdW": -4.14, "RPBE": -1.22, "range": "2.94 eV, 87% of their mean size (0.11 eV without RPBE)", "signs": "agree"}, "clean": {"rev-vdW-DF2": -4.1, "r²SCAN+rVV10": -4.21, "optB88-vdW": -4.09, "RPBE": -1.79}}, "rise_from_the_clean_face_eV": {"rev-vdW-DF2": -0.06, "r²SCAN+rVV10": 0.16, "optB88-vdW": -0.05, "RPBE": 0.57, "range": "0.63 eV, 300% of their mean size (0.22 eV without RPBE)", "signs": "differ"}, "in_rev-vdW-DF2": {"bonded": "Co to 2 Co and 1 Si; N to 1 Co (×3); C to 1 Co", "bonded_on_the_clean_face": "Co to 2 Co and 4 Si; N to 1 Si (×2)", "bonds_to_the_slab_Å": {"Co1–Co(l)": [2.44, 2.52], "Co1–Si(s)": [2.48], "N12–Co(l)": [1.98], "N21–Co(l)": [2.0], "C22–Co(l)": [2.04], "N27–Co(l)": [1.94]}, "own_bonds_Å": {"Co1–N6": 1.94, "C2–N6": 1.44, "N6–C7": 1.3, "C7–C8": 1.49, "Co1–N12": 1.94, "C7–N12": 1.4, "N12–C13": 1.46, "Co1–N21": 2.02, "C17–N21": 1.48, "N21–C22": 1.48, "C22–C23": 1.5, "Co1–N27": 1.87, "C22–N27": 1.39, "N27–C28": 1.45}, "bader_charge_e": -0.33, "bader_charges_e": {"Co1": 0.75, "C2": 0.35, "N6": -1.16, "C7": 0.97, "C8": 0.01, "N12": -1.05, "C13": 0.33, "C17": 0.29, "N21": -0.95, "C22": 0.54, "C23": 0.01, "N27": -1.07, "C28": 0.35}, "work_function_eV": {"the_layer_alone": 4.77, "with_it": 3.47}, "wavenumbers_cm-1": "52 80 92 96 104 107 122 132 155 159 171 186 197 206 216 229 239 246 253 263 274 304 307 330 335 363 372 399 462 509 522 544 568 595 622 741 777 866 914 981 995 1011 1038 1064 1079 1081 1085 1087 1091 1107 1129 1133 1165 1167 1276 1312 1344 1346 1373 1383 1391 1392 1405 1410 1412 1418 1420 1425 1427 1428 1431 1436 1443 1445 1619 2876 2885 2901 2911 2912 2924 2940 2941 2961 2967 2971 2982 2992 3012 3020 3024 3030 3041", "structure_Å": "Co1 0.00 0.00 1.95; C2 1.47 -2.64 2.92; H3 1.90 -2.37 3.90; H4 2.25 -2.49 2.15; H5 1.20 -3.70 2.93; N6 0.35 -1.79 2.61; C7 -0.91 -2.04 2.81; C8 -1.53 -3.20 3.51; H9 -0.80 -4.00 3.68; H10 -1.94 -2.89 4.49; H11 -2.36 -3.60 2.91; N12 -1.64 -0.97 2.27; C13 -2.91 -0.63 2.91; H14 -3.66 -1.43 2.75; H15 -3.32 0.27 2.44; H16 -2.79 -0.46 3.99; C17 -1.14 2.37 3.17; H18 -1.11 3.47 3.29; H19 -2.19 2.06 3.13; H20 -0.67 1.91 4.06; N21 -0.47 1.96 1.91; C22 0.98 2.20 1.97; C23 1.52 3.52 2.47; H24 1.38 3.61 3.56; H25 1.00 4.36 1.98; H26 2.59 3.61 2.24; N27 1.54 0.99 2.34; C28 2.68 0.82 3.23; H29 2.36 0.94 4.28; H30 3.10 -0.18 3.09; H31 3.47 1.56 3.01; Si(s) 0.65 -0.91 -0.26; Co(l) -1.56 -0.90 0.29; Co(l) 1.68 1.09 0.41; Co(l) -1.44 2.73 0.35"}, "notes": ["Each method takes the free molecule at its own lowest spin, with 1 unpaired electron in rev-vdW-DF2, but 3 in r²SCAN+rVV10. On the surface they all began from rev-vdW-DF2's spin, so one that favours another may bind it too weakly, by up to several tenths of an eV.", "Co(Me-amd)2* is bound differently on the clean face (Co to 2 Co and 4 Si; N to 1 Si (×2)), so the two faces' values are of unlike states."], "doubts": ["Some of these results are doubtful; see the notes after them."], "notes_on_the_results": {"doubts": ["Co(Me-amd)2* has a moment in r²SCAN+rVV10 that differs from rev-vdW-DF2's by over 2 μB, so that energy may include the slab's own magnetism.", "The layer alone has a moment in r²SCAN+rVV10 that differs from rev-vdW-DF2's by over 2 μB, so that energy may include the slab's own magnetism."]}, "run_times": ["a search for a fragment's layers with the learned potential PET-MAD (179 atoms): 6,278 s on 16 vCPUs (AMD EPYC).", "anneals by molecular dynamics, and relaxations with a learned potential, and not DFT (153 atoms): 101 s on one shared H100.", "relaxations with a learned potential, and not DFT, 2 runs (153 to 184 atoms): 1 to 57 s each on one shared H100.", "rev-vdW-DF2 relaxation of a slab in our DFT code, 8 runs (153 to 184 atoms): 255 to 1,177 s each on 16 vCPUs (AMD EPYC, Intel Xeon).", "rev-vdW-DF2 single point on a slab in our DFT code, with a search for lower electronic states, 5 runs (153 to 184 atoms): 82 to 1,836 s each on 16 vCPUs (AMD EPYC, Intel Xeon).", "a search for a fragment's poses with the learned potential PET-MAD (184 atoms): 3,709 s on 16 vCPUs (AMD EPYC).", "r²SCAN+rVV10 single point on a slab in our DFT code, with a search for lower electronic states, 2 runs (153 to 184 atoms): 297 to 463 s each on 16 vCPUs (AMD EPYC).", "optB88-vdW single point on a slab in our DFT code, with a search for lower electronic states, 2 runs (153 to 184 atoms): 109 to 361 s each on 16 vCPUs (AMD EPYC, Intel Xeon).", "RPBE single point on a slab in our DFT code, with a search for lower electronic states, 2 runs (153 to 184 atoms): 109 to 279 s each on 16 vCPUs (Intel Xeon).", "r²SCAN+rVV10 single point on a slab in our DFT code, with a search for lower electronic states, 2 runs (153 to 184 atoms): 686 to 996 s each on 32 vCPUs (AMD EPYC).", "rev-vdW-DF2 force constants of an adsorbate by finite differences in our DFT code, 6 runs (184 atoms): 1,107 to 1,802 s each on 16 vCPUs (AMD EPYC, Intel Xeon)."]}